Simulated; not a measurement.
{"formula": "Tl2POF5", "space_group": "I4mm", "property": "effective masses", "method": {"name": "r²SCAN+rVV10 without spin–orbit coupling or phonons, as the bare bands' conductivity masses, averaged over each edge's carriers at 300 K", "program": "The DFT code and BoltzTraP2 26.3.1", "known_error": "Without spin–orbit coupling, masses in compounds of Tl, Pb, Bi, Po or At can be far off, and in our tests on two lead chalcogenides were about four times the measured ones or more."}, "notes": ["A carrier's mass is the harmonic mean over directions.", "The distance to the next band is the least at one k-point, among the states within 0.1 eV of the edge.", "Spin–orbit coupling on its heavy atoms can change the masses markedly.", "Coordinates of k are in the reciprocal axes of the conventional cell.", "The remaining notes are on the crystal's structure and ground state.", "The gap of a halide in r²SCAN+rVV10 is typically 25 to 35% too narrow, by our tests.", "With spin–orbit coupling a gap in r²SCAN+rVV10 is usually too narrow, so it needn't be nearer the real one than the gap without."], "structure": {"cell": {"a": 5.599, "c": 9.242}, "sites": [["Tl", "4b", 0, 0.5, 0], ["P", "2a", 0, 0, 0.2342], ["O", "2a", 0, 0, 0.0677], ["F", "2a", 0, 0, 0.4223], ["F", "8c", 0.2091, 0.2091, 0.2542]], "relaxed_in": "r²SCAN+rVV10", "starting_structure": "a calculated one from the Alexandria database"}, "values": {"electron_mass_mₑ": 0.59, "electron_masses_by_direction_mₑ": {"in the ab plane": 0.45, "along c": 1.6}, "electron_density_of_states_mass_mₑ": 1.1, "effective_density_of_conduction_states_at_300_K_per_cm3": 2.8e+19, "conduction_bottom_at": "zone-boundary point k = (0.5, 0.5, 0)", "distance_to_the_next_conduction_band_eV": 0.95, "hole_mass_mₑ": 1.3, "hole_masses_by_direction_mₑ": {"in the ab plane": 0.98, "along c": 3.6}, "hole_density_of_states_mass_mₑ": 2.3, "effective_density_of_valence_states_at_300_K_per_cm3": 8.6e+19, "valence_top_at": "zone-boundary point k = (0.5, 0.5, 0)", "distance_to_the_next_valence_band_eV": 0.07}, "ground_state": {"method": "r²SCAN+rVV10", "program": "dft", "energy_above_hull_meV_per_atom": 77, "magnetic_order": "none"}, "run_times": {"this_property": ["r²SCAN+rVV10 single point with band energies (9 atoms, 75 k-points, bands at 50 k-points): 7 s on 4 vCPUs (Intel Xeon).", "r²SCAN+rVV10 single point with band energies, 4 runs (9 atoms, 75 k-points): from 8 s (bands at 253 k-points) to 15 s (bands at 320 k-points) on 16 vCPUs (Intel Xeon), summing to 44 s.", "BoltzTraP2, band interpolation and Boltzmann transport (9 atoms, 3 bands, 478 irreducible k-points): 4 s on 4 vCPUs (AMD EPYC).", "Together these used 12 vCPU-minutes."]}}